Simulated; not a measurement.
{"series": "Fluorite oxides with 2 Y on cation sites and 2 H on anion sites, in a cell of 32 formula units, stress-free", "what_changes": "the host", "about": "These values are gathered from the members' own records, and the series may have further members that aren't given here. A pair of members is compared in the methods that have both. The methods disagree on it if two put it in opposite orders, each by more than any stated margin, and it's otherwise too close to tell if one is within that margin. Signs are counted likewise. A percentage is null where the mean size is within the margin. Agreement between methods doesn't show that they're right.", "quantities": [{"quantity": "the monoclinic (P2₁/c) phase's energy over the polar phase's, in meV per formula unit", "methods_and_checks": ["DFT, from structures that the learned potential PET-MAD proposed. Each semilocal functional has its own relaxations, and any other method is a single point on those of r²SCAN+rVV10. The nearest checks against measurements follow, for r²SCAN+rVV10. The tetragonal phase's energy over the monoclinic's at 0 K, against the heats of that change in hot HfO2 and ZrO2: 28% too high on 2 values (mark 30%); the change is 98% off. This missed our marks. Whether the dopants with which one lab found a high remanent polarisation (Y, La, Sr, Ba, Nd, Sm and Er) favour polar over monoclinic HfO2, at 6.25%, more than those with a low one (Al, Ga, In, Mg, Co and Ni): 42 of 42 pairs go the right way. This met our marks. The order within either group wasn't tested. Which way HfO2's phases move with more Y, Sr, Ba, Mg or Ce, against experiment: 5 of 6 go the right way. This met our marks. The wrong one is Mg's."], "members": [{"member": "Hf0.5Zr0.5O2", "r²SCAN+rVV10": -30.6, "r²SCAN": -47.5, "PBEsol": -48.1, "LDA": -35.7, "HSE06": -59.3}, {"member": "HfO2", "r²SCAN+rVV10": -36.1, "r²SCAN": -53.5, "PBEsol": -52.7, "LDA": -41.3, "HSE06": -63.1}, {"member": "ZrO2", "r²SCAN+rVV10": -27.3, "r²SCAN": -43.7, "PBEsol": -45.6, "LDA": -32.5, "HSE06": -57.3}], "agreement": {"margin": 2.0, "all methods": {"on_each_member's_sign": {"agree": 3, "disagree": 0}, "on_each_pair's_order": {"agree": 2, "disagree": 0, "too_close_to_tell": 1}}, "r²SCAN against r²SCAN+rVV10": {"on_each_member's_sign": {"agree": 3, "disagree": 0}, "on_each_pair's_order": {"agree": 3, "disagree": 0}, "mean_difference": -16.9, "mean_absolute_difference_as_percent_of_the_mean_size": 53.9, "mean_absolute_difference_in_changes_between_members_as_percent_of_their_mean_size": 11.4}, "PBEsol against r²SCAN+rVV10": {"on_each_member's_sign": {"agree": 3, "disagree": 0}, "on_each_pair's_order": {"agree": 3, "disagree": 0}, "mean_difference": -17.5, "mean_absolute_difference_as_percent_of_the_mean_size": 55.7, "mean_absolute_difference_in_changes_between_members_as_percent_of_their_mean_size": 19.3}, "LDA against r²SCAN+rVV10": {"on_each_member's_sign": {"agree": 3, "disagree": 0}, "on_each_pair's_order": {"agree": 3, "disagree": 0}, "mean_difference": -5.17, "mean_absolute_difference_as_percent_of_the_mean_size": 16.5, "mean_absolute_difference_in_changes_between_members_as_percent_of_their_mean_size": 1.1}, "HSE06 against r²SCAN+rVV10": {"on_each_member's_sign": {"agree": 3, "disagree": 0}, "on_each_pair's_order": {"agree": 2, "disagree": 0, "too_close_to_tell": 1}, "mean_difference": -28.6, "mean_absolute_difference_as_percent_of_the_mean_size": 91.2, "mean_absolute_difference_in_changes_between_members_as_percent_of_their_mean_size": 34.1}}}, {"quantity": "the tetragonal (P4₂/nmc) phase's energy over the polar phase's, in meV per formula unit", "methods_and_checks": ["DFT, from structures that the learned potential PET-MAD proposed. Each semilocal functional has its own relaxations, and any other method is a single point on those of r²SCAN+rVV10. The nearest checks against measurements follow, for r²SCAN+rVV10. The tetragonal phase's energy over the monoclinic's at 0 K, against the heats of that change in hot HfO2 and ZrO2: 28% too high on 2 values (mark 30%); the change is 98% off. This missed our marks. Whether the dopants with which one lab found a high remanent polarisation (Y, La, Sr, Ba, Nd, Sm and Er) favour polar over monoclinic HfO2, at 6.25%, more than those with a low one (Al, Ga, In, Mg, Co and Ni): 42 of 42 pairs go the right way. This met our marks. The order within either group wasn't tested. Which way HfO2's phases move with more Y, Sr, Ba, Mg or Ce, against experiment: 5 of 6 go the right way. This met our marks. The wrong one is Mg's."], "members": [{"member": "Hf0.5Zr0.5O2", "note": "Its own record lists a doubt. Of the Hf and Zr that could have eight bonds in the tetragonal cell, fewer keep them in r²SCAN (57%) than in r²SCAN+rVV10 (93%). So that cell has distorted there, and part of the difference between the functionals is one of structure.", "r²SCAN+rVV10": 40.0, "PBEsol": 36.6, "LDA": 23.4, "HSE06": 42.1}, {"member": "HfO2", "note": "Its own record lists a doubt. In r²SCAN, the tetragonal phase relaxed to a structure nearer to the polar phase.", "r²SCAN+rVV10": 64.4, "PBEsol": 58.5, "LDA": 49.9, "HSE06": 61.2}, {"member": "ZrO2", "r²SCAN+rVV10": 18.3, "r²SCAN": 23.0, "PBEsol": 16.8, "LDA": -0.6, "HSE06": 23.9}]}, {"quantity": "the polar phase's gap, in eV", "methods_and_checks": ["DFT, from structures that the learned potential PET-MAD proposed. Each semilocal functional has its own relaxations, and any other method is a single point on those of r²SCAN+rVV10. The gap counts a defect's level. The nearest checks against measurements follow. The HSE06 gap, against a film of Hf0.5Zr0.5O2: 6% too high on 1 value (mark 10%). This met our marks."], "members": [{"member": "Hf0.5Zr0.5O2", "r²SCAN+rVV10": 4.54, "r²SCAN": 4.54, "PBEsol": 4.0, "LDA": 4.01, "HSE06": 5.66}, {"member": "HfO2", "r²SCAN+rVV10": 4.82, "r²SCAN": 4.84, "PBEsol": 4.25, "LDA": 4.23, "HSE06": 5.96}, {"member": "ZrO2", "r²SCAN+rVV10": 4.35, "r²SCAN": 4.36, "PBEsol": 3.83, "LDA": 3.84, "HSE06": 5.45}], "agreement": {"margin": 0.03, "all methods": {"on_each_member's_sign": {"agree": 3, "disagree": 0}, "on_each_pair's_order": {"agree": 3, "disagree": 0}}, "r²SCAN against r²SCAN+rVV10": {"on_each_member's_sign": {"agree": 3, "disagree": 0}, "on_each_pair's_order": {"agree": 3, "disagree": 0}, "mean_difference": 0.01, "mean_absolute_difference_as_percent_of_the_mean_size": 0.2, "mean_absolute_difference_in_changes_between_members_as_percent_of_their_mean_size": 4.3}, "PBEsol against r²SCAN+rVV10": {"on_each_member's_sign": {"agree": 3, "disagree": 0}, "on_each_pair's_order": {"agree": 3, "disagree": 0}, "mean_difference": -0.543, "mean_absolute_difference_as_percent_of_the_mean_size": 11.9, "mean_absolute_difference_in_changes_between_members_as_percent_of_their_mean_size": 10.6}, "LDA against r²SCAN+rVV10": {"on_each_member's_sign": {"agree": 3, "disagree": 0}, "on_each_pair's_order": {"agree": 3, "disagree": 0}, "mean_difference": -0.543, "mean_absolute_difference_as_percent_of_the_mean_size": 11.9, "mean_absolute_difference_in_changes_between_members_as_percent_of_their_mean_size": 17.0}, "HSE06 against r²SCAN+rVV10": {"on_each_member's_sign": {"agree": 3, "disagree": 0}, "on_each_pair's_order": {"agree": 3, "disagree": 0}, "mean_difference": 1.12, "mean_absolute_difference_as_percent_of_the_mean_size": 24.5, "mean_absolute_difference_in_changes_between_members_as_percent_of_their_mean_size": 8.5}}}, {"quantity": "the barrier to uniform reversal by the tetragonal structure, in meV per formula unit", "methods_and_checks": ["DFT, from structures that the learned potential PET-MAD proposed. Each semilocal functional has its own relaxations, and any other method is a single point on those of r²SCAN+rVV10. A barrier is its top over the starting state, so it leaves out the larger climb from any lower structure on the way. Barriers have no measured values. The nearest checks against measurements follow, for r²SCAN+rVV10. The steepest slope of a uniform reversal's energy against its polarisation, on the route where it's least, against the coercive fields along c of (111) HfO2 films with Ce, Y or Zr: 7.7 times as large on 5 values (mark 50%). This missed our marks. Films switch by nuclei and moving walls."], "members": [{"member": "Hf0.5Zr0.5O2", "r²SCAN+rVV10": 57.1, "r²SCAN": 56.1, "PBEsol": 54.1, "LDA": 51.9, "HSE06": 55.2}, {"member": "HfO2", "r²SCAN+rVV10": 78.7, "r²SCAN": 78.6, "PBEsol": 72.7, "LDA": 70.8, "HSE06": 73.2}, {"member": "ZrO2", "r²SCAN+rVV10": 41.1, "r²SCAN": 40.2, "PBEsol": 39.9, "LDA": 37.5, "HSE06": 39.9}], "agreement": {"margin": 2.0, "all methods": {"on_each_member's_sign": {"agree": 3, "disagree": 0}, "on_each_pair's_order": {"agree": 3, "disagree": 0}}, "r²SCAN against r²SCAN+rVV10": {"on_each_member's_sign": {"agree": 3, "disagree": 0}, "on_each_pair's_order": {"agree": 3, "disagree": 0}, "mean_difference": -0.667, "mean_absolute_difference_as_percent_of_the_mean_size": 1.1, "mean_absolute_difference_in_changes_between_members_as_percent_of_their_mean_size": 2.4}, "PBEsol against r²SCAN+rVV10": {"on_each_member's_sign": {"agree": 3, "disagree": 0}, "on_each_pair's_order": {"agree": 3, "disagree": 0}, "mean_difference": -3.4, "mean_absolute_difference_as_percent_of_the_mean_size": 5.8, "mean_absolute_difference_in_changes_between_members_as_percent_of_their_mean_size": 12.8}, "LDA against r²SCAN+rVV10": {"on_each_member's_sign": {"agree": 3, "disagree": 0}, "on_each_pair's_order": {"agree": 3, "disagree": 0}, "mean_difference": -5.57, "mean_absolute_difference_as_percent_of_the_mean_size": 9.4, "mean_absolute_difference_in_changes_between_members_as_percent_of_their_mean_size": 11.4}, "HSE06 against r²SCAN+rVV10": {"on_each_member's_sign": {"agree": 3, "disagree": 0}, "on_each_pair's_order": {"agree": 3, "disagree": 0}, "mean_difference": -2.87, "mean_absolute_difference_as_percent_of_the_mean_size": 4.9, "mean_absolute_difference_in_changes_between_members_as_percent_of_their_mean_size": 11.4}}}, {"quantity": "the barrier to uniform reversal across the cation planes, in meV per formula unit", "methods_and_checks": ["DFT, from structures that the learned potential PET-MAD proposed. Each semilocal functional has its own relaxations, and any other method is a single point on those of r²SCAN+rVV10. A barrier is its top over the starting state, so it leaves out the larger climb from any lower structure on the way. Barriers have no measured values. The nearest checks against measurements follow, for r²SCAN+rVV10. The steepest slope of a uniform reversal's energy against its polarisation, on the route where it's least, against the coercive fields along c of (111) HfO2 films with Ce, Y or Zr: 7.7 times as large on 5 values (mark 50%). This missed our marks. Films switch by nuclei and moving walls."], "members": [{"member": "Hf0.5Zr0.5O2", "r²SCAN+rVV10": 141.2, "r²SCAN": 153.3, "PBEsol": 145.0, "LDA": 142.2, "HSE06": 172.2}, {"member": "HfO2", "r²SCAN+rVV10": 158.8, "r²SCAN": 171.3, "PBEsol": 160.9, "LDA": 151.1, "HSE06": 188.5}, {"member": "ZrO2", "r²SCAN+rVV10": 125.4, "r²SCAN": 137.5, "PBEsol": 130.5, "LDA": 127.6, "HSE06": 157.7}], "agreement": {"margin": 2.0, "all methods": {"on_each_member's_sign": {"agree": 3, "disagree": 0}, "on_each_pair's_order": {"agree": 3, "disagree": 0}}, "r²SCAN against r²SCAN+rVV10": {"on_each_member's_sign": {"agree": 3, "disagree": 0}, "on_each_pair's_order": {"agree": 3, "disagree": 0}, "mean_difference": 12.2, "mean_absolute_difference_as_percent_of_the_mean_size": 8.6, "mean_absolute_difference_in_changes_between_members_as_percent_of_their_mean_size": 1.2}, "PBEsol against r²SCAN+rVV10": {"on_each_member's_sign": {"agree": 3, "disagree": 0}, "on_each_pair's_order": {"agree": 3, "disagree": 0}, "mean_difference": 3.67, "mean_absolute_difference_as_percent_of_the_mean_size": 2.6, "mean_absolute_difference_in_changes_between_members_as_percent_of_their_mean_size": 9.0}, "LDA against r²SCAN+rVV10": {"on_each_member's_sign": {"agree": 3, "disagree": 0}, "on_each_pair's_order": {"agree": 3, "disagree": 0}, "mean_difference": -1.5, "mean_absolute_difference_as_percent_of_the_mean_size": 2.6, "mean_absolute_difference_in_changes_between_members_as_percent_of_their_mean_size": 29.6}, "HSE06 against r²SCAN+rVV10": {"on_each_member's_sign": {"agree": 3, "disagree": 0}, "on_each_pair's_order": {"agree": 3, "disagree": 0}, "mean_difference": 31.0, "mean_absolute_difference_as_percent_of_the_mean_size": 21.9, "mean_absolute_difference_in_changes_between_members_as_percent_of_their_mean_size": 7.8}}}, {"quantity": "the barrier on the lowest free path found, in meV per formula unit", "methods_and_checks": ["DFT, from structures that the learned potential PET-MAD proposed. Each semilocal functional has its own relaxations, and any other method is a single point on those of r²SCAN+rVV10. A barrier is its top over the starting state, so it leaves out the larger climb from any lower structure on the way. On a free path the rows of atoms needn't reverse in step, so its barrier depends on the cell's size. The main method is r²SCAN+rVV10. The other methods have only the saddle that is highest in the main one. Barriers have no measured values. The nearest checks against measurements follow, for r²SCAN+rVV10. The steepest slope of a uniform reversal's energy against its polarisation, on the route where it's least, against the coercive fields along c of (111) HfO2 films with Ce, Y or Zr: 7.7 times as large on 5 values (mark 50%). This missed our marks. Films switch by nuclei and moving walls."], "members": [{"member": "Hf0.5Zr0.5O2", "r²SCAN+rVV10": 46.2, "r²SCAN": 50.4, "PBEsol": 45.5, "LDA": 44.9, "HSE06": 55.5}, {"member": "HfO2", "r²SCAN+rVV10": 46.9, "r²SCAN": 51.0, "PBEsol": 46.2, "LDA": 45.5, "HSE06": 55.9}, {"member": "ZrO2", "note": "Its rows are in step at its top.", "r²SCAN+rVV10": 37.9, "r²SCAN": 37.2, "PBEsol": 36.4, "LDA": 33.6, "HSE06": 36.8}], "agreement": {"margin": 2.0, "all methods": {"on_each_member's_sign": {"agree": 3, "disagree": 0}, "on_each_pair's_order": {"agree": 2, "disagree": 0, "too_close_to_tell": 1}}, "r²SCAN against r²SCAN+rVV10": {"on_each_member's_sign": {"agree": 3, "disagree": 0}, "on_each_pair's_order": {"agree": 2, "disagree": 0, "too_close_to_tell": 1}, "mean_difference": 2.53, "mean_absolute_difference_as_percent_of_the_mean_size": 6.9, "mean_absolute_difference_in_changes_between_members_as_percent_of_their_mean_size": 54.4}, "PBEsol against r²SCAN+rVV10": {"on_each_member's_sign": {"agree": 3, "disagree": 0}, "on_each_pair's_order": {"agree": 2, "disagree": 0, "too_close_to_tell": 1}, "mean_difference": -0.967, "mean_absolute_difference_as_percent_of_the_mean_size": 2.2, "mean_absolute_difference_in_changes_between_members_as_percent_of_their_mean_size": 8.9}, "LDA against r²SCAN+rVV10": {"on_each_member's_sign": {"agree": 3, "disagree": 0}, "on_each_pair's_order": {"agree": 2, "disagree": 0, "too_close_to_tell": 1}, "mean_difference": -2.33, "mean_absolute_difference_as_percent_of_the_mean_size": 5.3, "mean_absolute_difference_in_changes_between_members_as_percent_of_their_mean_size": 33.3}, "HSE06 against r²SCAN+rVV10": {"on_each_member's_sign": {"agree": 3, "disagree": 0}, "on_each_pair's_order": {"agree": 2, "disagree": 0, "too_close_to_tell": 1}, "mean_difference": 5.73, "mean_absolute_difference_as_percent_of_the_mean_size": 14.8, "mean_absolute_difference_in_changes_between_members_as_percent_of_their_mean_size": 115.6}}}, {"quantity": "the polarisation that reverses by the tetragonal structure, in μC/cm²", "methods_and_checks": ["DFT, from structures that the learned potential PET-MAD proposed. Each semilocal functional has its own relaxations, and any other method is a single point on those of r²SCAN+rVV10. The nearest checks against measurements follow, for r²SCAN+rVV10. The polarisation by the tetragonal route, against spontaneous ones inferred from Y-doped HfO2 films: 12% off on 3 values (mark 20%). This met our marks. That polarisation, against √3 times the remanent one of (111) HfO2 films with Ce, Y or Zr: 2.1 times as large on 5 values (mark 20%); the changes are 46% off; 2 of 2 go the right way. This missed our marks. A remanent value counts only the part of a film that is polar and switches."], "members": [{"member": "Hf0.5Zr0.5O2", "r²SCAN+rVV10": 49.7, "r²SCAN": 47.9, "PBEsol": 50.3, "LDA": 52.2}, {"member": "HfO2", "r²SCAN+rVV10": 50.0, "r²SCAN": 48.2, "PBEsol": 50.3, "LDA": 52.6}, {"member": "ZrO2", "r²SCAN+rVV10": 49.2, "r²SCAN": 47.3, "PBEsol": 49.9, "LDA": 51.7}], "agreement": {"margin": 0.3, "all methods": {"on_each_member's_sign": {"agree": 3, "disagree": 0}, "on_each_pair's_order": {"agree": 2, "disagree": 0, "too_close_to_tell": 1}}, "r²SCAN against r²SCAN+rVV10": {"on_each_member's_sign": {"agree": 3, "disagree": 0}, "on_each_pair's_order": {"agree": 2, "disagree": 0, "too_close_to_tell": 1}, "mean_difference": -1.83, "mean_absolute_difference_as_percent_of_the_mean_size": 3.7, "mean_absolute_difference_in_changes_between_members_as_percent_of_their_mean_size": 12.5}, "PBEsol against r²SCAN+rVV10": {"on_each_member's_sign": {"agree": 3, "disagree": 0}, "on_each_pair's_order": {"agree": 2, "disagree": 0, "too_close_to_tell": 1}, "mean_difference": 0.533, "mean_absolute_difference_as_percent_of_the_mean_size": 1.1, "mean_absolute_difference_in_changes_between_members_as_percent_of_their_mean_size": 50.0}, "LDA against r²SCAN+rVV10": {"on_each_member's_sign": {"agree": 3, "disagree": 0}, "on_each_pair's_order": {"agree": 2, "disagree": 0, "too_close_to_tell": 1}, "mean_difference": 2.53, "mean_absolute_difference_as_percent_of_the_mean_size": 5.1, "mean_absolute_difference_in_changes_between_members_as_percent_of_their_mean_size": 12.5}}}, {"quantity": "the polarisation that reverses across the cation planes, in μC/cm²", "methods_and_checks": ["DFT, from structures that the learned potential PET-MAD proposed. Each semilocal functional has its own relaxations, and any other method is a single point on those of r²SCAN+rVV10. The nearest checks against measurements follow, for r²SCAN+rVV10. The polarisation by the tetragonal route, against spontaneous ones inferred from Y-doped HfO2 films: 12% off on 3 values (mark 20%). This met our marks. That polarisation, against √3 times the remanent one of (111) HfO2 films with Ce, Y or Zr: 2.1 times as large on 5 values (mark 20%); the changes are 46% off; 2 of 2 go the right way. This missed our marks. A remanent value counts only the part of a film that is polar and switches."], "members": [{"member": "Hf0.5Zr0.5O2", "r²SCAN+rVV10": 66.1, "r²SCAN": 67.3, "PBEsol": 65.9, "LDA": 65.9}, {"member": "HfO2", "r²SCAN+rVV10": 66.8, "r²SCAN": 68.0, "PBEsol": 66.6, "LDA": 66.4}, {"member": "ZrO2", "r²SCAN+rVV10": 65.6, "r²SCAN": 66.9, "PBEsol": 65.5, "LDA": 65.5}], "agreement": {"margin": 0.3, "all methods": {"on_each_member's_sign": {"agree": 3, "disagree": 0}, "on_each_pair's_order": {"agree": 3, "disagree": 0}}, "r²SCAN against r²SCAN+rVV10": {"on_each_member's_sign": {"agree": 3, "disagree": 0}, "on_each_pair's_order": {"agree": 3, "disagree": 0}, "mean_difference": 1.23, "mean_absolute_difference_as_percent_of_the_mean_size": 1.9, "mean_absolute_difference_in_changes_between_members_as_percent_of_their_mean_size": 8.3}, "PBEsol against r²SCAN+rVV10": {"on_each_member's_sign": {"agree": 3, "disagree": 0}, "on_each_pair's_order": {"agree": 3, "disagree": 0}, "mean_difference": -0.167, "mean_absolute_difference_as_percent_of_the_mean_size": 0.3, "mean_absolute_difference_in_changes_between_members_as_percent_of_their_mean_size": 8.3}, "LDA against r²SCAN+rVV10": {"on_each_member's_sign": {"agree": 3, "disagree": 0}, "on_each_pair's_order": {"agree": 3, "disagree": 0}, "mean_difference": -0.233, "mean_absolute_difference_as_percent_of_the_mean_size": 0.4, "mean_absolute_difference_in_changes_between_members_as_percent_of_their_mean_size": 25.0}}}]}